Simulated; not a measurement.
{"material": "amorphous Ta₆₀Al₂₄Ge₁₆ oxide", "family": "optical oxide films and glasses", "design": {"base": "Ta", "second": "Al", "second_percent": 24, "third": "Ge", "third_percent": 16, "fourth": null, "fourth_percent": 0}, "nominal_atomic_percent": {"Al": 7.55, "Ge": 5.03, "O": 68.55, "Ta": 18.87}, "method": "One cell of this glass, which learned potentials quenched from the melt and DFT then relaxed. One cell's values scatter about the glass's. Springs kept the hot anions from pairing. So fast a quench leaves more disorder than a real glass has, and the composition may really crystallise or unmix. VASP then calculated the cells in r²SCAN+rVV10 at one k-point, without spin. A learned potential proposes how the ions follow a strain or a field, and directions in which it slides are pinned. That can leave one cell's modulus a fifth too high. The moduli are Voigt's averages, an upper bound. Neighbours are counted within 1.32 times the cation's usual distance to its three nearest anions, and their means are over the cations. The mean bond length averages each kind of bond's median. The formation energy is from the elements' crystals and molecules, with no correction. The electrons' responses are plain r²SCAN's. The spectrum is of independent electrons on a finer mesh, with the empty bands raised by HSE06's shift. Tauc's line is fitted where α is 30,000 to 200,000 per cm, and no gap is given where it ends well below the cells' lowest transitions. The index is at 633 nm, from ε∞ in a finite field, with that spectrum's dispersion.", "check_against_measurements": {"summary": "Against measurements on dense films and bulk glasses of oxides and oxynitrides, this method's mean error, and its root-mean-square error in a change, were: density 1% low and 5% (45 cases); Young's modulus 18% low and 21% (29 cases); index 1% high and 3% (34 cases); dielectric constant κ 3% low and 37% (76 cases); Tauc gap 13% low and 23% (31 cases, and 1 with no value). Over amorphous materials of all sorts, they were 1% high and 2% for 50 bond lengths, and 1% high and 13% for 53 coordination numbers. No formation energy or thermal conductivity was compared.", "properties": {"density": {"bar": "met", "least_change_taken_as_resolved": "12%"}, "Young's modulus": {"bar": "missed, with an error in a change of 21% (23% among films), against a bar of 11% and 64% for predicting no change", "least_change_taken_as_resolved": "26%"}, "refractive index": {"bar": "missed, with an error in a change of 4.1% among films, against a bar of 3.5% and 19% for predicting no change", "least_change_taken_as_resolved": "7%"}, "dielectric constant κ": {"bar": "missed, with an error in a change of 37% (45% among films), against a bar of 15% and 90% for predicting no change", "least_change_taken_as_resolved": "57%"}, "Tauc gap": {"bar": "missed, with an error in a change of 23%, against a bar of 9% and 39% for predicting no change", "least_change_taken_as_resolved": "26%"}, "mean bond length": {"bar": "missed, with an error in a change of 2.7% among films, against a bar of 2% and 22% for predicting no change", "least_change_taken_as_resolved": "4%"}, "mean coordination number": {"bar": "missed, with an error in a change of 13% (15% among films), against a bar of 10% and 69% for predicting no change", "least_change_taken_as_resolved": "17%"}}}, "atoms_in_the_cell": {"Al": 7, "Ge": 5, "O": 68, "Ta": 19}, "density_g_per_cm3": 6.338, "youngs_modulus_gpa": 76.788, "mean_coordination": 5.032, "mean_bond_length_angstrom": 1.894, "formation_energy_ev_per_atom": -2.845, "static_dielectric_constant": 12.704, "refractive_index": 1.946, "tauc_gap_ev": 4.879, "bulk_modulus_gpa": 55.36, "shear_modulus_gpa": 30.26, "electronic_dielectric_constant": 3.658, "hse06_gap_between_levels_at_gamma_ev": 4.893, "failures": [], "structure_from_the_learned_potential": {"cubic_cell_side_angstrom": 11.039, "positions_angstrom": {"Al": [[8.155, 10.541, 9.777], [9.264, 8.376, 3.943], [6.722, 2.128, 5.572], [6.05, 8.346, 5.12], [3.907, 2.619, 9.779], [9.298, 6.075, 1.171], [3.665, 3.75, 7.397]], "Ge": [[2.543, 3.266, 4.293], [2.607, 7.317, 5.02], [6.251, 6.897, 1.535], [2.878, 8.749, 9.907], [5.386, 9.734, 7.982]], "O": [[7.137, 0.509, 6.425], [2.112, 6.273, 6.296], [0.869, 8.149, 7.698], [1.643, 2.324, 1.617], [2.987, 2.207, 8.318], [0.347, 10.987, 1.294], [4.579, 10.921, 6.96], [9.19, 6.643, 3.897], [2.772, 4.841, 8.412], [7.928, 7.135, 1.413], [1.602, 8.607, 1.386], [1.252, 9.58, 9.936], [2.283, 0.369, 6.029], [0.069, 5.404, 8.403], [5.105, 1.728, 5.053], [6.519, 10.119, 9.226], [7.715, 0.339, 0.251], [2.854, 1.607, 3.821], [9.002, 0.927, 9.131], [5.6, 5.756, 0.304], [9.705, 9.655, 10.448], [8.983, 9.782, 7.928], [9.772, 7.648, 8.966], [2.538, 3.106, 6.089], [10.378, 2.002, 2.984], [3.26, 10.335, 3.273], [10.373, 8.757, 5.287], [3.59, 3.686, 0.084], [5.779, 5.676, 2.756], [4.049, 8.961, 0.113], [7.035, 2.997, 7.06], [3.904, 8.855, 8.466], [2.216, 8.962, 5.378], [5.247, 9.841, 4.614], [0.443, 2.108, 8.826], [4.363, 7.18, 4.822], [0.771, 10.873, 3.887], [5.508, 8.359, 2.144], [3.889, 4.261, 3.573], [1.618, 6.847, 3.637], [9.488, 3.91, 5.032], [8.953, 6.068, 6.725], [9.191, 5.498, 10.569], [0.112, 2.173, 6.067], [6.846, 4.185, 4.8], [5.605, 0.234, 1.799], [3.049, 0.097, 0.949], [1.004, 5.024, 1.103], [7.777, 9.02, 4.684], [6.698, 6.648, 5.103], [9.714, 9.232, 2.501], [6.428, 8.859, 6.817], [4.958, 1.348, 10.34], [2.231, 7.111, 9.829], [5.0, 3.589, 8.72], [9.056, 3.8, 8.522], [10.688, 7.199, 1.131], [9.662, 0.157, 5.478], [9.611, 4.666, 2.167], [0.42, 10.782, 7.434], [5.803, 3.091, 1.576], [7.931, 1.842, 4.355], [7.32, 2.834, 10.28], [10.304, 2.746, 0.328], [4.616, 4.678, 6.253], [7.237, 5.623, 8.658], [3.338, 6.158, 1.571], [1.08, 3.927, 3.668]], "Ta": [[1.852, 0.62, 2.284], [5.312, 5.295, 4.675], [0.666, 10.064, 5.502], [1.662, 6.27, 8.172], [1.59, 6.722, 1.771], [4.557, 4.563, 1.391], [4.096, 0.175, 5.117], [8.431, 5.461, 5.101], [10.821, 9.273, 8.656], [9.831, 2.459, 9.606], [6.332, 1.544, 0.502], [9.725, 2.049, 4.669], [10.769, 9.26, 1.003], [8.231, 10.161, 6.237], [1.425, 1.624, 7.222], [9.217, 5.891, 8.768], [6.897, 3.794, 8.692], [0.086, 3.572, 1.931], [4.374, 9.916, 1.77]]}}, "structure_relaxed_by_dft": {"cubic_cell_side_angstrom": 10.998, "positions_angstrom": {"Al": [[8.138, 10.475, 9.724], [9.28, 8.336, 3.963], [6.662, 2.176, 5.532], [6.025, 8.298, 5.056], [3.906, 2.565, 9.777], [9.296, 6.032, 1.057], [3.648, 3.752, 7.415]], "Ge": [[2.485, 3.26, 4.309], [2.584, 7.345, 4.989], [6.248, 6.86, 1.483], [2.852, 8.709, 9.979], [5.323, 9.631, 7.994]], "O": [[7.072, 0.576, 6.487], [2.136, 6.309, 6.291], [0.963, 8.2, 7.714], [1.659, 2.346, 1.636], [2.955, 2.21, 8.33], [0.344, 10.976, 1.279], [4.519, 10.811, 6.965], [9.135, 6.608, 3.822], [2.821, 4.903, 8.421], [7.913, 7.086, 1.228], [1.599, 8.623, 1.419], [1.251, 9.594, 9.964], [2.253, 0.398, 6.057], [0.106, 5.366, 8.259], [5.028, 1.732, 5.109], [6.497, 10.021, 9.207], [7.739, 0.322, 0.255], [2.834, 1.604, 3.837], [8.998, 0.901, 9.088], [5.582, 5.7, 0.259], [9.666, 9.61, 10.405], [8.929, 9.718, 7.919], [9.802, 7.61, 8.913], [2.47, 3.149, 6.115], [10.25, 1.966, 2.889], [3.222, 10.305, 3.288], [10.505, 8.626, 5.205], [3.567, 3.619, 0.121], [5.784, 5.65, 2.725], [4.07, 8.902, 0.195], [6.955, 3.085, 6.996], [3.867, 8.732, 8.512], [2.272, 9.013, 5.353], [5.251, 9.823, 4.554], [0.333, 2.242, 8.746], [4.354, 7.172, 4.786], [0.738, 10.912, 3.887], [5.567, 8.322, 2.176], [3.838, 4.257, 3.564], [1.647, 6.823, 3.586], [9.404, 3.809, 4.951], [8.931, 6.012, 6.631], [9.279, 5.357, 10.445], [0.081, 2.103, 5.968], [6.783, 4.117, 4.712], [5.637, 0.264, 1.844], [3.103, 0.106, 0.965], [0.999, 5.002, 1.111], [7.785, 8.957, 4.705], [6.68, 6.592, 5.074], [9.664, 9.212, 2.511], [6.368, 8.81, 6.777], [5.014, 1.326, 10.313], [2.133, 7.085, 9.937], [4.984, 3.567, 8.739], [8.986, 3.797, 8.371], [10.664, 7.188, 1.07], [9.59, 0.044, 5.465], [9.526, 4.649, 2.114], [0.384, 10.793, 7.452], [5.845, 3.094, 1.569], [7.84, 1.73, 4.325], [7.419, 2.82, 10.212], [10.301, 2.711, 0.328], [4.6, 4.645, 6.243], [7.224, 5.669, 8.627], [3.369, 6.149, 1.544], [1.001, 3.891, 3.698]], "Ta": [[1.852, 0.63, 2.27], [5.261, 5.272, 4.653], [0.65, 10.077, 5.501], [1.676, 6.302, 8.171], [1.616, 6.712, 1.703], [4.545, 4.539, 1.389], [4.041, 0.161, 5.13], [8.391, 5.395, 5.006], [10.804, 9.286, 8.658], [9.664, 2.506, 9.603], [6.369, 1.537, 0.532], [9.65, 1.945, 4.599], [10.724, 9.238, 1.016], [8.087, 10.127, 6.279], [1.359, 1.684, 7.229], [9.226, 5.868, 8.649], [6.876, 3.837, 8.652], [0.055, 3.556, 1.932], [4.41, 9.887, 1.846]]}}, "run_times": ["melt and quench on the learned potential PET-MAD-S 1.6, 6 runs (98 to 99 atoms): 4,242 to 9,562 s each on 4 vCPUs (AMD EPYC, Intel Xeon).", "r²SCAN+rVV10 relaxation in VASP, 6 runs (98 to 99 atoms): 467 to 1,214 s each on 16 vCPUs (AMD EPYC, Intel Xeon).", "r²SCAN response to a field in VASP, 4 runs (98 to 99 atoms): 1,089 to 2,087 s each on 16 vCPUs (AMD EPYC, Intel Xeon).", "r²SCAN+rVV10 force constants in VASP, 4 runs (98 to 99 atoms): 824 to 1,042 s each on 16 vCPUs (AMD EPYC, Intel Xeon).", "r²SCAN+rVV10 elastic constants in VASP, 6 runs (98 to 99 atoms): 1,402 to 2,928 s each on 16 vCPUs (AMD EPYC, Intel Xeon).", "HSE06 levels in VASP, 4 runs (98 to 99 atoms): 191 to 351 s each on 16 vCPUs (AMD EPYC, Intel Xeon).", "r²SCAN optical spectrum in VASP, 4 runs (98 to 99 atoms): 510 to 850 s each on 16 vCPUs (AMD EPYC, Intel Xeon)."]}